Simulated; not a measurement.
{"series": "Guests put into the same voids of amorphous Ru₅₀Zr₅₀, in which only the guest changes", "guest": "Al", "host": "amorphous Ru₅₀Zr₅₀", "what": "One extra Al atom, put in turn into each cell's roomiest void and the roomiest that lies 4.5 Å or more from that, and the lowest way that was found out of the place in which it comes to rest. That can be the site of a host atom, which it has pushed away. These are single hops, often uphill or with neighbours moving too, and not a path across the film.", "method": "Plane-wave PAW DFT in our DFT code, in neutral cells at the host's own lattice, with a Gaussian smearing of 0.1 eV and no vibrational terms. r²SCAN relaxed the atoms to about 0.025 eV/Å, and ran climbing-image elastic bands to 0.06, at the one k-point (¼, ¼, ¼) and without the program's default test that a top has only one unstable direction. Its energies are single points with a search for lower electronic states, on a shifted 2×2×2 mesh, with a smooth cutoff centred on 510 eV, and are extrapolated to no smearing. PBEsol and RPBE have the same structures, scaled to the host's volume in that functional, with no relaxation or search of their own, so a very low barrier can come out negative. They start from r²SCAN's state, or for a foreign guest from V to Ni afresh, with a moment on it.", "search": "The learned potential PET-MAD-S 1.6 let the guest fall, up to six times, to any lower state that it found within 2 Å or behind a barrier under 0.3 eV. It then pulled it in up to 16 directions until it rested in a well 2 Å or more away, and relaxed up to six of those paths. r²SCAN ran up to four of the lowest. From r²SCAN's start, another learned potential then made bands to up to 32 points around the guest, and r²SCAN ran up to three of the lowest. Where r²SCAN met a lower start, both searches proposed again from there, for up to six rounds in all. r²SCAN's lowest band from the last start that moves the guest 1.8 Å or more is given, with any that ends in a well preferred.", "definitions": "The solution energy is the cell's with the guest, less the host's and that of an atom of the guest's element. Where the host relaxed to a lower state once the guest was taken out, that state is the reference (host_settled_by_eV). The barrier is the path's top over its start, and the top over the element is the sum of those two. Any settling of the glass along the path counts in its top and end. An element's reference is its crystal, relaxed in each functional: face-centred cubic Al. A rate is (kT/h) exp(−barrier/kT), with that prefactor assumed, for a guest that is already at the start. It ignores the hop back, and so is no rate of diffusion. Neighbours lie within 0.45 Å of the sum of the two covalent radii. Charges and volumes are Bader's, and are null where the program warned of unstable basins at or beside the guest, and for Be, whose charges proved erratic. Moments are Hirshfeld's, and in a host that is otherwise no magnet a small one on the cell alone may be an artefact. atoms_near lists those within 3.6 Å of the guest, by their x, y and z from it in Å. band is at the one k-point, and gives each image's distance of the guest from its start in Å, and its energy in eV. Of the other bands, an unfinished one was usually stopped as too high, so its top is no saddle, and one to no well ends under 0.05 eV below its top. band's_warnings are the program's own codes. estimated_change_at_a_relaxed_volume_eV comes from the pressures and the bulk modulus, and isn't included in any value.", "lab_check": "This missed its check. In 16 scored cases in glasses of metals alone, the main method's mean barrier was on average 48% from the measured activation energy of diffusion (Hahn et al., 1987; Dörner and Mehrer, 1991; Sharma et al., 1994; Faupel et al., 2003; Rigoni et al., 2024), and too low in all, where our mark was 20%. So these single hops' barriers and rates shouldn't be taken for those of long-range diffusion. Changes between guests in one glass were off by a mean of 0.18 eV, or 65% of their measured size, and 8 of the 8 over 0.3 eV had the right sign. Ag's mean barrier in CuZr was 32% over a doubtful measurement that we had set aside beforehand. No solution energy was checked.", "known_errors": "Sites differ, so in nitrides and carbides a case's mean solution energy has a standard error of about 0.24 eV (34% of its typical size), and its mean barrier one of 0.23 eV (18%). In other hosts those are 0.16 eV (26%) and 0.18 eV (16%). A missed path leaves a barrier too high, and a missed site leaves a solution energy too high and usually its barrier too low. A settling of the glass that no run exposed counts as binding, and leaves a solution energy too low. The later rounds of the search lowered the first round's top by over 0.1 eV in 161 of 791 voids. In 5% of hops the motion across the top is chiefly the host's, so the barrier of the guest's own step may differ. In 15 cases, a search twice as hard from another seed moved 90 solution energies by a mean of 0.24 eV (31% of their mean size): 22 down and 14 up by over 0.1 eV, and at worst by 2.0. It moved 88 barriers by a mean of 0.29 eV (22% of their mean size): 22 down and 24 up by over 0.1 eV, and at worst by 2.5. It moved those 15 cases' mean barriers by a mean of 0.16 eV (12% of their mean size). Going from the one k-point to the mesh moved 1309 barriers of voids and vacancies by a mean of 0.05 eV (5% of their mean size), and a 3×3×3 mesh then moved 16 voids' barriers by a mean of 0.02 eV (1% of their mean size). VASP's r²SCAN, on the same structures, differed from 23 barriers by a mean of 0.005 eV (0.5% of their mean size). The test of a top's order left 13 voids' barriers unchanged, 12 of them in metallic glasses. Three more, in trial cells of nitrides, gave no comparison, as the repeat found a lower start. No larger cell was tried.", "the_host": {"cells": "3 periodic cells with no surface, chosen from four or five for a low energy and no strong Bragg peak, though so small a cell can be partly ordered or demixed. Learned potentials quenched them from the melt (NEP89, under 1 GPa, at about 7 and 30 K/ps; PET-MAD-S 1.6 at about 50 K/ps). The learned PET-MAD-S 1.6 annealed each briefly and kept whichever of 570 or more local disturbances, swaps of unlike atoms among them, lowered it, and r²SCAN relaxed it to about zero stress. Such a glass can still settle further, and a deposited film can be more porous, less pure or crystalline.", "atoms_in_a_cell": {"Ru": 50, "Zr": 50}, "in_r²SCAN_without_spin": {"density_g_cm3": 8.82, "one_cell's_rough_bulk_modulus_GPa": 170, "states_at_the_Fermi_level_per_eV_and_atom": 0.71}}, "over_the_voids": {"solution_energy_eV": {"count": 6, "mean": {"r²SCAN": -0.75, "PBEsol": -0.78, "RPBE": -0.74}, "r²SCAN's_range": [-1.58, 0.01], "r²SCAN's_standard_error": 0.23, "methods'_agreement_beyond_0.05_eV": {"on_each_member's_sign": {"agree": 5, "disagree": 0, "too_close_to_tell": 1}, "on_each_pair's_order": {"agree": 14, "disagree": 0, "too_close_to_tell": 1}}}, "barrier_eV": {"count": 6, "mean": {"r²SCAN": 1.08, "PBEsol": 1.11, "RPBE": 1.04}, "r²SCAN's_range": [0.55, 1.85], "r²SCAN's_standard_error": 0.2, "methods'_agreement_beyond_0.05_eV": {"on_each_member's_sign": {"agree": 6, "disagree": 0}, "on_each_pair's_order": {"agree": 15, "disagree": 0}}}, "top_over_the_element_eV": {"count": 6, "mean": {"r²SCAN": 0.33, "PBEsol": 0.33, "RPBE": 0.3}, "r²SCAN's_range": [-0.37, 0.91], "r²SCAN's_standard_error": 0.18, "methods'_agreement_beyond_0.05_eV": {"on_each_member's_sign": {"agree": 5, "disagree": 0, "too_close_to_tell": 1}, "on_each_pair's_order": {"agree": 15, "disagree": 0}}}}, "voids": [{"cell": 1, "took_the_site_of_a_host_atom": "Ru", "solution_energy_eV": {"r²SCAN": -0.94, "PBEsol": -1.1, "RPBE": -0.96}, "barrier_eV": {"r²SCAN": 1.85, "PBEsol": 2.12, "RPBE": 1.83}, "top_over_the_element_eV": {"r²SCAN": 0.91, "PBEsol": 1.03, "RPBE": 0.87}, "end_over_start_eV": {"r²SCAN": 0.36, "PBEsol": 0.52, "RPBE": 0.41}, "log10_of_the_hop's_rate_per_s": {"100 °C": {"r²SCAN": -12.1, "PBEsol": -15.8, "RPBE": -11.8, "spread": 4.0}, "400 °C": {"r²SCAN": -0.7, "PBEsol": -2.8, "RPBE": -0.5, "spread": 2.3}}, "in_r²SCAN": {"start's_distance_from_the_void_Å": 1.8, "at_the_start": {"neighbours": {"Ru": {"count": 4, "shortest_Å": 2.53, "mean_Å": 2.69}, "Zr": {"count": 6, "shortest_Å": 2.92, "mean_Å": 2.99}}, "charge_e": 0.69, "volume_Å³": 13.2, "moment_μB": 0.0, "atoms_near": "Ru -0.18 -2.43 0.69; Ru -2.22 0.83 -1.23; Ru 1.72 -0.83 1.97; Ru -0.60 2.73 0.10; Zr 0.75 1.68 2.26; Zr -2.66 0.08 1.30; Zr 2.88 0.69 -0.20; Zr 0.87 2.06 -2.01; Zr -1.98 -2.00 -1.08; Zr 1.00 -2.15 -1.96; Ru 2.65 -2.21 0.02; Zr -0.47 -1.22 3.30"}, "host_atoms_displaced_over_1_Å_at_the_start": {"Ru": 1}, "rise_in_the_cell's_pressure_on_insertion_GPa": 1.29, "estimated_change_at_a_relaxed_volume_eV": {"solution_energy": -0.06, "barrier": -0.09}, "at_the_top": {"neighbours": {"Ru": {"count": 3, "shortest_Å": 2.33, "mean_Å": 2.38}, "Zr": {"count": 7, "shortest_Å": 2.84, "mean_Å": 3.18}}, "charge_e": 1.42, "volume_Å³": 9.3, "moment_μB": 0.0, "atoms_near": "Ru -2.09 -0.58 -0.83; Ru 1.45 -1.44 1.28; Ru 1.30 1.93 0.66; Zr 1.75 1.15 -1.92; Zr -1.76 -1.19 1.96; Zr -1.16 2.22 -1.94; Zr 1.47 0.56 2.90; Zr -2.47 1.97 0.94; Zr -0.62 -0.87 -3.17; Zr -1.28 -3.11 -0.57; Zr 3.51 -0.05 0.36"}, "moving_most_across_the_top": "the guest", "at_the_end": {"neighbours": {"Ru": {"count": 4, "shortest_Å": 2.41, "mean_Å": 2.53}, "Zr": {"count": 6, "shortest_Å": 2.77, "mean_Å": 2.92}}, "charge_e": 1.23, "volume_Å³": 9.5, "moment_μB": 0.0}, "jump_Å": 2.5, "neighbours_left_behind": 4, "other_atoms_that_moved_over_1_Å": ["Ru 2.3", "Ru 1.7"], "band": [[0.0, 0.0], [0.2, 0.25], [0.9, 1.08], [1.2, 1.39], [1.5, 1.94], [2.1, 1.25], [2.5, 0.43]], "other_bands'_tops_eV": ["2.28", "1.40 (to no well)", "2.41 (unfinished)", "2.50 (unfinished)", "2.85 (unfinished)"], "moved_with_spin": false, "rise_in_the_cell's_pressure_from_start_to_top_GPa": 0.8}}, {"cell": 1, "solution_energy_eV": {"r²SCAN": -0.42, "PBEsol": -0.45, "RPBE": -0.45}, "barrier_eV": {"r²SCAN": 0.88, "PBEsol": 0.91, "RPBE": 0.84}, "top_over_the_element_eV": {"r²SCAN": 0.46, "PBEsol": 0.46, "RPBE": 0.39}, "end_over_start_eV": {"r²SCAN": -0.15, "PBEsol": 0.12, "RPBE": 0.02}, "log10_of_the_hop's_rate_per_s": {"100 °C": {"r²SCAN": 1.0, "PBEsol": 0.6, "RPBE": 1.6, "spread": 1.0}, "400 °C": {"r²SCAN": 6.5, "PBEsol": 6.3, "RPBE": 6.9, "spread": 0.6}}, "in_r²SCAN": {"start's_distance_from_the_void_Å": 0.7, "at_the_start": {"neighbours": {"Ru": {"count": 4, "shortest_Å": 2.53, "mean_Å": 2.73}, "Zr": {"count": 6, "shortest_Å": 2.72, "mean_Å": 2.88}}, "charge_e": 0.99, "volume_Å³": 10.8, "moment_μB": 0.0, "atoms_near": "Ru -0.35 -2.35 -0.86; Ru 0.10 0.91 2.37; Zr -0.22 2.70 0.21; Zr 1.19 -0.72 -2.40; Zr -1.48 -1.49 1.81; Zr 2.55 0.63 0.92; Ru -0.62 1.67 -2.19; Zr -2.26 -0.52 -1.60; Ru 2.03 1.71 -1.43; Zr 2.00 -2.65 0.76; Ru -2.99 1.81 -0.27"}, "host_atoms_displaced_over_1_Å_at_the_start": {}, "rise_in_the_cell's_pressure_on_insertion_GPa": 1.57, "estimated_change_at_a_relaxed_volume_eV": {"solution_energy": -0.09, "barrier": -0.01}, "at_the_top": {"neighbours": {"Ru": {"count": 3, "shortest_Å": 2.34, "mean_Å": 2.69}, "Zr": {"count": 6, "shortest_Å": 2.7, "mean_Å": 2.93}}, "charge_e": 0.6, "volume_Å³": 13.8, "moment_μB": 0.0, "atoms_near": "Ru -1.19 -1.27 -1.57; Zr 1.82 1.96 0.33; Ru -0.63 2.01 1.69; Zr -2.34 -0.31 1.39; Zr 2.30 -1.53 0.75; Zr 0.35 0.73 -2.88; Ru 1.65 -1.76 -1.84; Zr 0.77 0.10 2.96; Zr -2.67 0.88 -1.61"}, "moving_most_across_the_top": "the guest", "at_the_end": {"neighbours": {"Ru": {"count": 4, "shortest_Å": 2.35, "mean_Å": 2.58}, "Zr": {"count": 6, "shortest_Å": 2.66, "mean_Å": 2.98}}, "charge_e": 1.14, "volume_Å³": 10.1, "moment_μB": 0.0}, "jump_Å": 3.11, "neighbours_left_behind": 6, "other_atoms_that_moved_over_1_Å": ["Zr 1.7", "Ru 1.1"], "band": [[0.0, 0.0], [0.2, 0.13], [0.8, 0.46], [1.5, 0.85], [2.1, 0.65], [2.7, 0.18], [3.1, -0.08]], "other_bands'_tops_eV": ["0.85", "0.85", "0.85", "1.16"], "moved_with_spin": false, "rise_in_the_cell's_pressure_from_start_to_top_GPa": 0.1}}, {"cell": 2, "solution_energy_eV": {"r²SCAN": -1.08, "PBEsol": -1.08, "RPBE": -1.05}, "barrier_eV": {"r²SCAN": 1.38, "PBEsol": 1.41, "RPBE": 1.28}, "top_over_the_element_eV": {"r²SCAN": 0.31, "PBEsol": 0.33, "RPBE": 0.23}, "end_over_start_eV": {"r²SCAN": -0.28, "PBEsol": -0.31, "RPBE": -0.29}, "log10_of_the_hop's_rate_per_s": {"100 °C": {"r²SCAN": -5.8, "PBEsol": -6.2, "RPBE": -4.4, "spread": 1.8}, "400 °C": {"r²SCAN": 2.8, "PBEsol": 2.6, "RPBE": 3.6, "spread": 1.0}}, "in_r²SCAN": {"start's_distance_from_the_void_Å": 1.4, "at_the_start": {"neighbours": {"Ru": {"count": 3, "shortest_Å": 2.54, "mean_Å": 2.65}, "Zr": {"count": 8, "shortest_Å": 2.81, "mean_Å": 3.08}}, "charge_e": 0.51, "volume_Å³": 14.0, "moment_μB": 0.0, "atoms_near": "Ru -0.93 2.32 0.45; Ru -0.68 -0.92 -2.43; Ru -2.06 -1.73 -0.42; Zr -1.72 -0.04 2.22; Zr 2.15 -0.02 -1.96; Zr 0.85 -2.80 -0.05; Zr 1.68 2.52 -0.06; Zr -0.43 1.77 -2.55; Ru 0.54 -1.58 2.71; Zr 2.82 -0.65 1.39; Zr 0.65 1.61 2.80; Zr -3.23 0.65 -0.39"}, "host_atoms_displaced_over_1_Å_at_the_start": {"Ru": 1}, "rise_in_the_cell's_pressure_on_insertion_GPa": 1.56, "estimated_change_at_a_relaxed_volume_eV": {"solution_energy": -0.08, "barrier": 0.0}, "at_the_top": {"neighbours": {"Ru": {"count": 3, "shortest_Å": 2.38, "mean_Å": 2.59}, "Zr": {"count": 6, "shortest_Å": 2.58, "mean_Å": 2.76}}, "charge_e": 0.55, "volume_Å³": 11.8, "moment_μB": 0.0, "atoms_near": "Ru -1.94 0.39 -1.32; Zr 2.15 -1.27 0.67; Ru 2.05 1.57 0.47; Zr -0.26 1.42 2.24; Ru -0.24 -1.90 1.99; Zr -0.30 -2.60 -0.92; Zr 1.09 -0.13 -2.59; Zr -2.52 -0.56 1.19; Zr -0.66 2.70 -0.69"}, "moving_most_across_the_top": "Ru, 6.9 Å from the guest", "at_the_end": {"neighbours": {"Ru": {"count": 3, "shortest_Å": 2.4, "mean_Å": 2.52}, "Zr": {"count": 6, "shortest_Å": 2.76, "mean_Å": 2.88}}, "charge_e": 1.07, "volume_Å³": 10.3, "moment_μB": 0.0}, "jump_Å": 2.77, "neighbours_left_behind": 6, "other_atoms_that_moved_over_1_Å": ["Ru 2.5", "Zr 2.3"], "band": [[0.0, 0.0], [0.6, 0.34], [0.7, 0.76], [0.8, 1.22], [1.1, 1.36], [1.3, 1.41], [1.3, 1.33], [1.8, 1.17], [2.6, 0.29], [2.8, -0.1], [2.8, -0.31]], "other_bands'_tops_eV": ["1.44", "1.63 (unfinished)", "1.66 (unfinished)", "1.78 (unfinished)", "1.87 (unfinished)", "2.54 (unfinished)"], "moved_with_spin": false, "rise_in_the_cell's_pressure_from_start_to_top_GPa": 0.02}}, {"cell": 2, "solution_energy_eV": {"r²SCAN": 0.01, "PBEsol": 0.15, "RPBE": 0.03}, "barrier_eV": {"r²SCAN": 0.55, "PBEsol": 0.52, "RPBE": 0.54}, "top_over_the_element_eV": {"r²SCAN": 0.57, "PBEsol": 0.67, "RPBE": 0.57}, "end_over_start_eV": {"r²SCAN": -0.67, "PBEsol": -0.8, "RPBE": -0.65}, "log10_of_the_hop's_rate_per_s": {"100 °C": {"r²SCAN": 5.4, "PBEsol": 5.9, "RPBE": 5.6, "spread": 0.5}, "400 °C": {"r²SCAN": 9.0, "PBEsol": 9.2, "RPBE": 9.1, "spread": 0.2}}, "in_r²SCAN": {"start's_distance_from_the_void_Å": 1.4, "at_the_start": {"neighbours": {"Ru": {"count": 4, "shortest_Å": 2.61, "mean_Å": 2.71}, "Zr": {"count": 6, "shortest_Å": 2.75, "mean_Å": 3.0}}, "charge_e": 0.54, "volume_Å³": 14.1, "moment_μB": 0.0, "atoms_near": "Ru 0.79 2.41 0.58; Ru -2.39 -0.84 -0.68; Ru 1.75 0.58 1.99; Zr -1.63 1.48 1.64; Zr 1.57 -2.32 -0.32; Ru 0.11 -1.43 2.50; Zr 0.37 2.26 -2.04; Zr 2.92 0.85 -0.52; Zr -0.28 -0.64 -3.03; Zr -1.55 -2.64 0.83; Zr -2.82 1.54 -1.58"}, "host_atoms_displaced_over_1_Å_at_the_start": {"Zr": 1}, "rise_in_the_cell's_pressure_on_insertion_GPa": 1.86, "estimated_change_at_a_relaxed_volume_eV": {"solution_energy": -0.11, "barrier": 0.0}, "at_the_top": {"neighbours": {"Ru": {"count": 4, "shortest_Å": 2.37, "mean_Å": 2.58}, "Zr": {"count": 5, "shortest_Å": 2.63, "mean_Å": 3.06}}, "charge_e": 1.16, "volume_Å³": 10.4, "moment_μB": 0.0, "atoms_near": "Ru 0.13 -1.89 1.43; Ru 0.68 2.28 -0.42; Ru 2.21 0.41 1.00; Zr -2.13 1.53 0.24; Zr 0.81 -1.59 -2.05; Ru -2.26 -0.79 -1.90; Zr -1.73 -2.66 -0.25; Zr 2.65 -2.04 0.39; Zr 2.83 0.95 -1.60; Zr -2.07 -0.71 2.65; Zr 1.09 -0.21 3.33"}, "moving_most_across_the_top": "the guest", "at_the_end": {"neighbours": {"Ru": {"count": 5, "shortest_Å": 2.39, "mean_Å": 2.56}, "Zr": {"count": 5, "shortest_Å": 2.69, "mean_Å": 2.87}}, "charge_e": 1.49, "volume_Å³": 7.4, "moment_μB": 0.0}, "jump_Å": 2.64, "neighbours_left_behind": 5, "other_atoms_that_moved_over_1_Å": ["Zr 2.0", "Zr 1.2", "Ru 1.0"], "band": [[0.0, 0.0], [0.1, 0.02], [0.1, -0.01], [0.2, 0.25], [0.6, 0.47], [1.1, 0.57], [1.6, 0.46], [2.1, 0.12], [2.4, -0.3], [2.6, -0.54], [2.6, -0.69]], "band's_warnings": ["neb_end_point"], "other_bands'_tops_eV": ["0.57", "0.89 (unfinished)", "0.91 (unfinished)", "0.97 (unfinished)", "1.13 (unfinished)"], "moved_with_spin": false, "rise_in_the_cell's_pressure_from_start_to_top_GPa": -0.03}}, {"cell": 3, "solution_energy_eV": {"r²SCAN": -1.58, "PBEsol": -1.56, "RPBE": -1.49}, "barrier_eV": {"r²SCAN": 1.21, "PBEsol": 1.08, "RPBE": 1.14}, "top_over_the_element_eV": {"r²SCAN": -0.37, "PBEsol": -0.48, "RPBE": -0.35}, "end_over_start_eV": {"r²SCAN": -0.19, "PBEsol": -0.58, "RPBE": -0.29}, "log10_of_the_hop's_rate_per_s": {"100 °C": {"r²SCAN": -3.4, "PBEsol": -1.7, "RPBE": -2.5, "spread": 1.7}, "400 °C": {"r²SCAN": 4.1, "PBEsol": 5.1, "RPBE": 4.6, "spread": 1.0}}, "in_r²SCAN": {"start's_distance_from_the_void_Å": 0.3, "at_the_start": {"neighbours": {"Ru": {"count": 4, "shortest_Å": 2.41, "mean_Å": 2.49}, "Zr": {"count": 6, "shortest_Å": 2.81, "mean_Å": 2.89}}, "charge_e": 1.43, "volume_Å³": 8.1, "moment_μB": 0.0, "atoms_near": "Ru -1.96 0.06 -1.41; Ru 2.06 -1.29 0.02; Ru 1.08 1.16 1.92; Ru -0.95 -2.44 0.28; Zr -0.78 2.70 0.18; Zr -2.55 -0.47 1.12; Zr -0.03 -1.88 -2.12; Zr 0.54 -1.54 2.32; Zr 2.32 1.59 -0.55; Zr -0.11 1.36 -2.85; Ru 2.22 -0.45 -2.54"}, "host_atoms_displaced_over_1_Å_at_the_start": {"Ru": 6, "Zr": 1}, "rise_in_the_cell's_pressure_on_insertion_GPa": 0.94, "estimated_change_at_a_relaxed_volume_eV": {"solution_energy": -0.03, "barrier": 0.0}, "at_the_top": {"neighbours": {"Ru": {"count": 3, "shortest_Å": 2.47, "mean_Å": 2.53}, "Zr": {"count": 5, "shortest_Å": 2.76, "mean_Å": 3.0}}, "charge_e": 1.04, "volume_Å³": 12.4, "moment_μB": 0.0, "atoms_near": "Ru -0.68 0.42 -2.34; Ru 2.10 0.91 0.96; Ru -0.27 -2.50 -0.83; Zr 1.60 -1.86 1.25; Zr -2.45 -1.03 -1.16; Zr 0.31 2.74 -1.04; Zr 0.12 0.78 3.07; Zr -1.87 2.41 1.11; Ru 2.76 -1.66 -1.15; Zr 2.96 1.13 -1.67"}, "moving_most_across_the_top": "the guest", "at_the_end": {"neighbours": {"Ru": {"count": 4, "shortest_Å": 2.6, "mean_Å": 2.86}, "Zr": {"count": 6, "shortest_Å": 2.9, "mean_Å": 3.08}}, "charge_e": 0.05, "volume_Å³": 18.7, "moment_μB": 0.0}, "jump_Å": 2.61, "neighbours_left_behind": 5, "other_atoms_that_moved_over_1_Å": ["Zr 2.4", "Ru 2.0", "Ru 1.8", "Ru 1.7", "Zr 1.1"], "band": [[0.0, 0.0], [0.2, 0.22], [0.5, 0.84], [0.6, 1.0], [1.5, 1.31], [2.1, 1.11], [2.4, 0.69], [2.6, 0.35], [2.6, 0.11], [2.6, -0.09], [2.6, -0.1]], "other_bands'_tops_eV": ["1.77", "1.45 (unfinished)", "1.45 (unfinished)", "1.69 (unfinished)", "1.86 (unfinished)", "2.06 (unfinished)"], "moved_with_spin": false, "rise_in_the_cell's_pressure_from_start_to_top_GPa": 0.06}}, {"cell": 3, "solution_energy_eV": {"r²SCAN": -0.51, "PBEsol": -0.62, "RPBE": -0.53}, "barrier_eV": {"r²SCAN": 0.63, "PBEsol": 0.58, "RPBE": 0.63}, "top_over_the_element_eV": {"r²SCAN": 0.12, "PBEsol": -0.03, "RPBE": 0.1}, "end_over_start_eV": {"r²SCAN": 0.3, "PBEsol": 0.15, "RPBE": 0.27}, "log10_of_the_hop's_rate_per_s": {"100 °C": {"r²SCAN": 4.3, "PBEsol": 5.0, "RPBE": 4.4, "spread": 0.7}, "400 °C": {"r²SCAN": 8.4, "PBEsol": 8.8, "RPBE": 8.4, "spread": 0.4}}, "in_r²SCAN": {"start's_distance_from_the_void_Å": 1.4, "at_the_start": {"neighbours": {"Ru": {"count": 5, "shortest_Å": 2.54, "mean_Å": 2.7}, "Zr": {"count": 5, "shortest_Å": 2.75, "mean_Å": 2.9}}, "charge_e": 1.06, "volume_Å³": 10.9, "moment_μB": 0.0, "atoms_near": "Ru -0.18 -2.49 -0.50; Ru -1.75 -0.66 -1.75; Ru -2.15 1.70 0.12; Zr 0.47 2.60 0.75; Ru 2.40 0.87 1.11; Zr -1.94 -1.48 1.42; Ru -1.07 0.71 2.53; Zr 1.91 -1.90 1.06; Zr -0.80 1.95 -2.11; Zr 2.55 0.82 -1.48"}, "host_atoms_displaced_over_1_Å_at_the_start": {"Zr": 1}, "rise_in_the_cell's_pressure_on_insertion_GPa": 1.22, "estimated_change_at_a_relaxed_volume_eV": {"solution_energy": -0.05, "barrier": 0.02}, "at_the_top": {"neighbours": {"Ru": {"count": 3, "shortest_Å": 2.47, "mean_Å": 2.62}, "Zr": {"count": 6, "shortest_Å": 2.73, "mean_Å": 2.98}}, "charge_e": 1.05, "volume_Å³": 11.0, "moment_μB": 0.0, "atoms_near": "Ru -1.44 1.10 1.67; Ru -0.36 -2.15 -1.49; Zr 0.45 2.68 -0.23; Zr -2.37 -1.29 0.43; Ru 2.55 0.93 -0.47; Zr 1.95 -1.96 -0.13; Zr 1.46 0.27 -2.57; Ru -2.34 1.96 -0.73; Ru -1.88 -0.40 -2.62; Zr -0.29 -1.47 2.95; Ru -0.21 -3.19 0.99; Zr 2.28 0.59 2.41"}, "moving_most_across_the_top": "the guest", "at_the_end": {"neighbours": {"Ru": {"count": 5, "shortest_Å": 2.62, "mean_Å": 2.84}, "Zr": {"count": 6, "shortest_Å": 2.79, "mean_Å": 2.92}}, "charge_e": 0.9, "volume_Å³": 11.5, "moment_μB": 0.0}, "jump_Å": 2.05, "neighbours_left_behind": 3, "other_atoms_that_moved_over_1_Å": ["Zr 1.4", "Zr 1.2"], "band": [[0.0, 0.0], [0.1, 0.2], [0.3, 0.42], [1.1, 0.64], [1.5, 0.54], [1.8, 0.42], [2.0, 0.36]], "other_bands'_tops_eV": ["0.65", "0.99", "0.42 (to no well)", "1.00 (unfinished)", "1.08 (unfinished)", "1.73 (unfinished)"], "moved_with_spin": false, "rise_in_the_cell's_pressure_from_start_to_top_GPa": -0.34}}], "run_times": ["a search for paths on the learned potential PET-MAD-S 1.6 (101 atoms): 2,854 s on 16 vCPUs (AMD EPYC).", "r²SCAN relaxations and elastic bands in our DFT code, for a guest in a void, 6 runs (101 atoms): 1,987 to 3,072 s each on 16 vCPUs (AMD EPYC).", "searches for saddles and their ends with a learned potential, and not DFT, 8 runs (101 atoms): 61 to 268 s each on one shared H100.", "r²SCAN relaxations and elastic bands in our DFT code, for a guest in a void, 11 runs (101 atoms): 57 to 99 s each on one H200.", "searches for lower electronic states, and single points in r²SCAN, PBEsol and RPBE, in our DFT code, 8 runs (100 to 101 atoms): 42 to 134 s each on one H200.", "a search for paths on the learned potential PET-MAD-S 1.6, 3 runs (101 atoms): 1,781 to 3,104 s each on 4 vCPUs (AMD EPYC).", "r²SCAN relaxation of an element's crystal in our DFT code (1 atoms): 6 s on 8 vCPUs (AMD EPYC).", "PBEsol relaxation of an element's crystal in our DFT code (1 atoms): 5 s on 8 vCPUs (AMD EPYC).", "RPBE relaxation of an element's crystal in our DFT code (1 atoms): 6 s on 8 vCPUs (AMD EPYC).", "searches for lower electronic states, and single points in r²SCAN, PBEsol and RPBE, in our DFT code (100 atoms): 48 s on one H100."]}